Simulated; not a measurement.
{"pair": "Ta–Au", "atomic_numbers": [73, 79], "series": ["Short-range repulsion between Ta and another atom", "Short-range repulsion between Au and another atom"], "about": "The energy of two neutral atoms as they're pushed together, over that of the separate atoms in the same method. It sets how an ion scatters and slows in plasma etching, sputtering and implantation. Each value is that of the lowest electronic state found with the nuclei at rest. A real collision can be too fast to stay in that state, and can eject electrons, and in a solid the neighbours change the last few eV.", "method": "All-electron calculations in PySCF, spin-unrestricted, with scalar relativity (spin-free X2C), Gaussian nuclei, density fitting and no spin–orbit coupling. The basis is Dyall's uncontracted all-electron triple-zeta one, to which we added even-tempered diffuse functions, and d and f functions in its gaps. It has no counterpoise correction. Of the functionals, r²SCAN is the main one, and only ωB97M-V has a term for dispersion.", "search": "At each distance r²SCAN searched the spins and the numbers of filled σ, π, δ and φ orbitals, in the like double-zeta basis, with real orbitals and the symmetry C2v. It moved one electron at a time, tried the neighbouring distances' configurations and orbitals, and tried opposite spins on the two atoms. The other methods ranked up to twelve of its configurations within 2 eV of its lowest, in that basis. Its own lowest few and each of theirs were then run in the triple-zeta basis, where each method gives its lowest. They all start from r²SCAN's orbitals, so they can miss a state that it puts higher or lacks, as where Hartree–Fock would part the two spins further, or slide into another of the same symmetry. No solution's stability was tested, so one may be a saddle point, and too high. For each free atom, up to eight within 2 eV were run in every method. A d-block atom was also run from every high-spin filling of its s and d orbitals, and of their hybrids. Under about 100 eV, Hartree–Fock then made a like search of its own for the pair, and gives the lower of its two results. MP2 and CCSD(T) weren't run on that search's states.", "formulas": "ZBL, Kr–C and Molière aren't calculations of this pair. They're the general screened Coulomb formulas that simulators of sputtering and implantation use, with the last two on Firsov's screening length, as in SDTrimSP's manual (Mutzke et al., report IPP 2019-02).", "numerical_checks": "A sample of 89 pairs was searched again, about twice as widely. Atoms with open d shells are the hardest to search, and there is one such atom in 39 of those pairs, and two in 14. Of the sample's 1845 distances, the second search was over 0.05 eV lower at 5 (at worst by 0.08 eV, for Mg–La at 2.2 Å, or 4% of its energy of 2.11 eV), and the first at 4 (at worst by 0.12 eV, for Br–Zr at 2 Å, or 7.1% of its energy of -1.67 eV). At 24 test geometries of 12 pairs, a much finer grid, exact integrals on the same density, and dropping fewer nearly dependent functions each moved r²SCAN's repulsion by at most 0.004 eV, and at most 0.7%.", "lab_check": "This sort of pair hasn't been checked against measurements, which we have only for pairs of noble gases. Pairs of noble gases missed our check against 26 curves of 14 pairs, which were fitted to the scattering of fast beams between 1954 and 1974, and mostly come from one review (Leonas, Sov. Phys. Usp. 15, 266 (1973)). At the middles of those curves, from 0.4 to 78 eV, r²SCAN's closest approach is off by a mean 5.4% (the mark was 5%, the signed mean is +3.7% and the worst 13%), CCSD(T)'s by 5.4% and the ZBL formula's by 9.7%. In its changes between pairs, of a mean 0.61 Å, r²SCAN is off by 21% (the mark was a third), with the right sign in 219 of the 222 over 0.1 Å.", "doubts": ["All the methods lack spin–orbit coupling, which is strong in Ta. In rough tests of six pairs with W, Pt, Pb or Bi (smeared r²SCAN without spin, in the double-zeta basis), it raised the repulsion by 8 to 48% at 2 to 5 eV, and moved it by up to 5% near 35 eV, and by at most 0.6% over 200 eV. So the last few eV are probably too low, and the free atom's spin needn't be the real one's."], "free_atoms_in_r²SCAN": {"Ta": {"spin": 3, "highest_filled_level_eV": -4.72}, "Au": {"spin": 1, "highest_filled_level_eV": -6.33}}, "energies_eV": [{"distance_Å": 0.45, "r²SCAN": 7607.0, "LDA": 7588.9, "PBE0": 7601.6, "ωB97M-V": 7606.0, "Hartree–Fock": 7609.4, "ZBL": 8884.0, "Kr–C": 7284.8, "Molière": 9350.8}, {"distance_Å": 0.5, "r²SCAN": 5344.1, "LDA": 5329.0, "PBE0": 5340.4, "ωB97M-V": 5343.9, "Hartree–Fock": 5347.9, "ZBL": 6361.4, "Kr–C": 5131.2, "Molière": 6770.8}, {"distance_Å": 0.6, "r²SCAN": 2708.2, "LDA": 2698.6, "PBE0": 2705.9, "ωB97M-V": 2708.2, "Hartree–Fock": 2707.2, "ZBL": 3439.0, "Kr–C": 2685.8, "Molière": 3662.0}, {"distance_Å": 0.7, "r²SCAN": 1485.2, "LDA": 1478.4, "PBE0": 1484.1, "ωB97M-V": 1486.0, "Hartree–Fock": 1485.6, "ZBL": 1960.5, "Kr–C": 1481.8, "Molière": 2039.8}, {"distance_Å": 0.8, "r²SCAN": 850.6, "LDA": 845.3, "PBE0": 850.1, "ωB97M-V": 851.6, "Hartree–Fock": 852.2, "ZBL": 1163.4, "Kr–C": 847.9, "Molière": 1160.3}, {"distance_Å": 0.9, "r²SCAN": 502.0, "LDA": 498.0, "PBE0": 502.0, "ωB97M-V": 503.3, "Hartree–Fock": 504.5, "ZBL": 713.2, "Kr–C": 497.9, "Molière": 670.6}, {"distance_Å": 1.0, "r²SCAN": 304.0, "LDA": 300.7, "PBE0": 304.2, "ωB97M-V": 305.3, "Hartree–Fock": 306.8, "ZBL": 449.5, "Kr–C": 297.8, "Molière": 392.4}, {"distance_Å": 1.1, "r²SCAN": 187.6, "LDA": 184.8, "PBE0": 187.9, "ωB97M-V": 188.9, "Hartree–Fock": 190.6, "ZBL": 290.3, "Kr–C": 180.7, "Molière": 231.9}, {"distance_Å": 1.2, "r²SCAN": 117.2, "LDA": 114.7, "PBE0": 117.6, "ωB97M-V": 118.4, "Hartree–Fock": 120.4, "ZBL": 191.7, "Kr–C": 110.7, "Molière": 138.2}, {"distance_Å": 1.3, "r²SCAN": 73.37, "LDA": 71.16, "PBE0": 73.81, "ωB97M-V": 74.69, "Hartree–Fock": 76.89, "ZBL": 129.1, "Kr–C": 68.46, "Molière": 82.96}, {"distance_Å": 1.4, "r²SCAN": 45.83, "LDA": 43.84, "PBE0": 46.34, "ωB97M-V": 47.19, "Hartree–Fock": 49.52, "ZBL": 88.54, "Kr–C": 42.6, "Molière": 50.09}, {"distance_Å": 1.5, "r²SCAN": 28.35, "LDA": 26.54, "PBE0": 28.91, "ωB97M-V": 29.73, "Hartree–Fock": 32.17, "ZBL": 61.69, "Kr–C": 26.66, "Molière": 30.39}, {"distance_Å": 1.6, "r²SCAN": 17.12, "LDA": 15.35, "PBE0": 17.72, "ωB97M-V": 18.36, "Hartree–Fock": 21.03, "ZBL": 43.6, "Kr–C": 16.77, "Molière": 18.53}, {"distance_Å": 1.8, "r²SCAN": 4.981, "LDA": 3.503, "PBE0": 5.651, "ωB97M-V": 6.176, "Hartree–Fock": 8.9, "ZBL": 22.56, "Kr–C": 6.708, "Molière": 6.962}, {"distance_Å": 2.0, "r²SCAN": -0.231, "LDA": -1.282, "PBE0": 0.45, "ωB97M-V": 1.022, "Hartree–Fock": 3.112, "ZBL": 12.12, "Kr–C": 2.718, "Molière": 2.649}, {"distance_Å": 2.2, "r²SCAN": -2.327, "LDA": -3.016, "PBE0": -1.699, "ωB97M-V": -1.063, "Hartree–Fock": 0.437, "ZBL": 6.691, "Kr–C": 1.113, "Molière": 1.018}], "closest_approach": {"about": "The turning point of a head-on collision with that energy in the centre-of-mass frame, by interpolating each method's energies.", "values": [{"energy_eV": 1, "distance_Å": {"r²SCAN": 1.934, "LDA": 1.881, "PBE0": 1.968, "ωB97M-V": 2.001, "Hartree–Fock": 2.128, "ZBL": 2.88, "Kr–C": 2.224, "Molière": 2.204}, "formulas'_errors_in_%_of_r²SCAN's_distance": {"ZBL": 49.0, "Kr–C": 15.0, "Molière": 14.0}, "of_the_methods_but_Hartree–Fock": {"spread_in_%_of_r²SCAN's_distance": 6.2, "against_ZBL": "all stop the atoms closer together"}}, {"energy_eV": 3, "distance_Å": {"r²SCAN": 1.857, "LDA": 1.814, "PBE0": 1.881, "ωB97M-V": 1.902, "Hartree–Fock": 2.005, "ZBL": 2.481, "Kr–C": 1.978, "Molière": 1.974}, "formulas'_errors_in_%_of_r²SCAN's_distance": {"ZBL": 33.6, "Kr–C": 6.5, "Molière": 6.3}, "of_the_methods_but_Hartree–Fock": {"spread_in_%_of_r²SCAN's_distance": 4.7, "against_ZBL": "all stop the atoms closer together"}}, {"energy_eV": 10, "distance_Å": {"r²SCAN": 1.696, "LDA": 1.669, "PBE0": 1.707, "ωB97M-V": 1.717, "Hartree–Fock": 1.775, "ZBL": 2.064, "Kr–C": 1.712, "Molière": 1.726}, "formulas'_errors_in_%_of_r²SCAN's_distance": {"ZBL": 21.7, "Kr–C": 1.0, "Molière": 1.7}, "of_the_methods_but_Hartree–Fock": {"spread_in_%_of_r²SCAN's_distance": 2.8, "against_ZBL": "all stop the atoms closer together"}}, {"energy_eV": 30, "distance_Å": {"r²SCAN": 1.488, "LDA": 1.476, "PBE0": 1.492, "ωB97M-V": 1.498, "Hartree–Fock": 1.516, "ZBL": 1.712, "Kr–C": 1.475, "Molière": 1.503}, "formulas'_errors_in_%_of_r²SCAN's_distance": {"ZBL": 15.0, "Kr–C": -0.9, "Molière": 1.0}, "of_the_methods_but_Hartree–Fock": {"spread_in_%_of_r²SCAN's_distance": 1.5, "against_ZBL": "all stop the atoms closer together"}}, {"energy_eV": 100, "distance_Å": {"r²SCAN": 1.234, "LDA": 1.229, "PBE0": 1.235, "ωB97M-V": 1.237, "Hartree–Fock": 1.241, "ZBL": 1.367, "Kr–C": 1.221, "Molière": 1.263}, "formulas'_errors_in_%_of_r²SCAN's_distance": {"ZBL": 10.8, "Kr–C": -1.0, "Molière": 2.4}, "of_the_methods_but_Hartree–Fock": {"spread_in_%_of_r²SCAN's_distance": 0.6, "against_ZBL": "all stop the atoms closer together"}}, {"energy_eV": 300, "distance_Å": {"r²SCAN": 1.003, "LDA": 1.001, "PBE0": 1.003, "ωB97M-V": 1.004, "Hartree–Fock": 1.005, "ZBL": 1.092, "Kr–C": 0.999, "Molière": 1.051}, "formulas'_errors_in_%_of_r²SCAN's_distance": {"ZBL": 8.9, "Kr–C": -0.4, "Molière": 4.8}, "of_the_methods_but_Hartree–Fock": {"spread_in_%_of_r²SCAN's_distance": 0.3, "against_ZBL": "all stop the atoms closer together"}}, {"energy_eV": 1000, "distance_Å": {"r²SCAN": 0.77, "LDA": 0.769, "PBE0": 0.77, "ωB97M-V": 0.77, "Hartree–Fock": 0.771, "ZBL": 0.83, "Kr–C": 0.77, "Molière": 0.827}, "formulas'_errors_in_%_of_r²SCAN's_distance": {"ZBL": 7.8, "Kr–C": -0.1, "Molière": 7.3}, "of_the_methods_but_Hartree–Fock": {"spread_in_%_of_r²SCAN's_distance": 0.2, "against_ZBL": "all stop the atoms closer together"}}, {"energy_eV": 3000, "distance_Å": {"r²SCAN": 0.584, "LDA": 0.584, "PBE0": 0.584, "ωB97M-V": 0.584, "Hartree–Fock": 0.584, "ZBL": 0.624, "Kr–C": 0.582, "Molière": 0.634}, "formulas'_errors_in_%_of_r²SCAN's_distance": {"ZBL": 6.8, "Kr–C": -0.3, "Molière": 8.5}, "of_the_methods_but_Hartree–Fock": {"spread_in_%_of_r²SCAN's_distance": 0.1, "against_ZBL": "all stop the atoms closer together"}}]}, "momentum_transfer_cross_section": {"about": "The classical scattering integral of 1 − cos θ over the impact area, at that energy in the centre-of-mass frame, by our own quadrature. A calculated curve counts only where it's positive, so the pair's attraction is left out. The nuclear stopping is the energy that the moving atom loses to one at rest, integrated over the impact area, and so is that area times half its loss in a head-on collision. It's for the elements' mean masses, and leaves out electronic stopping.", "values": [{"energy_eV": 100, "area_Å²": {"r²SCAN": 5.41, "LDA": 5.36, "PBE0": 5.41, "ωB97M-V": 5.43, "Hartree–Fock": 5.48, "ZBL": 6.7, "Kr–C": 5.23, "Molière": 5.54}, "formulas'_errors_in_%_of_r²SCAN's_area": {"ZBL": 23.9, "Kr–C": -3.2, "Molière": 2.4}, "nuclear_stopping": {"Ta on Au": {"energy_in_the_laboratory_eV": 192, "eV_Å²": {"r²SCAN": 518.0, "ZBL": 641.0}}, "Au on Ta": {"energy_in_the_laboratory_eV": 209, "eV_Å²": {"r²SCAN": 564.0, "ZBL": 698.0}}}}, {"energy_eV": 300, "area_Å²": {"r²SCAN": 3.64, "LDA": 3.63, "PBE0": 3.64, "ωB97M-V": 3.65, "Hartree–Fock": 3.65, "ZBL": 4.34, "Kr–C": 3.58, "Molière": 3.91}, "formulas'_errors_in_%_of_r²SCAN's_area": {"ZBL": 19.0, "Kr–C": -1.8, "Molière": 7.3}, "nuclear_stopping": {"Ta on Au": {"energy_in_the_laboratory_eV": 576, "eV_Å²": {"r²SCAN": 1050.0, "ZBL": 1250.0}}, "Au on Ta": {"energy_in_the_laboratory_eV": 627, "eV_Å²": {"r²SCAN": 1140.0, "ZBL": 1360.0}}}}, {"energy_eV": 1000, "area_Å²": {"r²SCAN": 2.2, "LDA": 2.2, "PBE0": 2.2, "ωB97M-V": 2.2, "Hartree–Fock": 2.2, "ZBL": 2.56, "Kr–C": 2.19, "Molière": 2.49}, "formulas'_errors_in_%_of_r²SCAN's_area": {"ZBL": 16.5, "Kr–C": -0.4, "Molière": 13.3}, "nuclear_stopping": {"Ta on Au": {"energy_in_the_laboratory_eV": 1919, "eV_Å²": {"r²SCAN": 2110.0, "ZBL": 2460.0}}, "Au on Ta": {"energy_in_the_laboratory_eV": 2089, "eV_Å²": {"r²SCAN": 2290.0, "ZBL": 2670.0}}}}, {"energy_eV": 3000, "area_Å²": {"r²SCAN": 1.3, "LDA": 1.3, "PBE0": 1.3, "ωB97M-V": 1.3, "Hartree–Fock": 1.3, "ZBL": 1.49, "Kr–C": 1.3, "Molière": 1.52}, "formulas'_errors_in_%_of_r²SCAN's_area": {"ZBL": 14.8, "Kr–C": -0.2, "Molière": 17.3}, "nuclear_stopping": {"Ta on Au": {"energy_in_the_laboratory_eV": 5756, "eV_Å²": {"r²SCAN": 3730.0, "ZBL": 4290.0}}, "Au on Ta": {"energy_in_the_laboratory_eV": 6266, "eV_Å²": {"r²SCAN": 4060.0, "ZBL": 4660.0}}}}]}, "electronic_states": {"about": "In r²SCAN. The screening is the energy as a share of the bare nuclei's repulsion. The spin is the excess of electrons with one spin over those with the other, or 2S. Where S² is well over S(S + 1), the determinant mixes several spin states, and its spin needn't be the true ground state's. Other methods' spins are given where their lowest configuration's differs. A dipole is positive if the second atom's end is. The next configuration's energy is over the lowest's, and is given only where one that was run lies within 1 eV. It has to differ in its numbers of σ, π, δ or φ electrons, or of doubly filled orbitals.", "values": [{"distance_Å": 0.45, "screening": 0.0412, "electrons": "50 σ, 64 π, 30 δ, 8 φ", "spin": 2, "S²": 2.03, "highest_filled_level_eV": -3.74, "dipole_D": -2.15, "next_configuration_eV": 0.01, "starts_tried": 18}, {"distance_Å": 0.5, "screening": 0.0322, "electrons": "51 σ, 64 π, 29 δ, 8 φ", "spin": 2, "S²": 2.0, "highest_filled_level_eV": -3.5, "dipole_D": -2.86, "next_configuration_eV": 0.78, "starts_tried": 21}, {"distance_Å": 0.6, "screening": 0.0196, "electrons": "51 σ, 64 π, 29 δ, 8 φ", "spin": 2, "S²": 2.01, "highest_filled_level_eV": -3.75, "dipole_D": -3.47, "spin_in_other_methods": {"LDA": 0, "ωB97M-V": 0}, "next_configuration_eV": 0.42, "starts_tried": 23}, {"distance_Å": 0.7, "screening": 0.0125, "electrons": "51 σ, 64 π, 29 δ, 8 φ", "spin": 2, "S²": 2.01, "highest_filled_level_eV": -4.03, "dipole_D": -4.89, "spin_in_other_methods": {"Hartree–Fock": 4}, "next_configuration_eV": 0.08, "starts_tried": 24}, {"distance_Å": 0.8, "screening": 0.00819, "electrons": "53 σ, 62 π, 29 δ, 8 φ", "spin": 4, "S²": 6.01, "highest_filled_level_eV": -4.61, "dipole_D": -1.48, "next_configuration_eV": 0.24, "starts_tried": 26}, {"distance_Å": 0.9, "screening": 0.00544, "electrons": "53 σ, 62 π, 29 δ, 8 φ", "spin": 4, "S²": 6.01, "highest_filled_level_eV": -4.6, "dipole_D": -1.23, "next_configuration_eV": 0.16, "starts_tried": 22}, {"distance_Å": 1.0, "screening": 0.00366, "electrons": "53 σ, 62 π, 29 δ, 8 φ", "spin": 4, "S²": 6.01, "highest_filled_level_eV": -4.7, "dipole_D": -1.36, "next_configuration_eV": 0.09, "starts_tried": 20}, {"distance_Å": 1.1, "screening": 0.00248, "electrons": "53 σ, 62 π, 29 δ, 8 φ", "spin": 4, "S²": 6.01, "highest_filled_level_eV": -4.89, "dipole_D": -1.72, "next_configuration_eV": 0.08, "starts_tried": 21}, {"distance_Å": 1.2, "screening": 0.00169, "electrons": "53 σ, 62 π, 29 δ, 8 φ", "spin": 4, "S²": 6.01, "highest_filled_level_eV": -5.08, "dipole_D": -2.17, "next_configuration_eV": 0.02, "starts_tried": 30}, {"distance_Å": 1.3, "screening": 0.00115, "electrons": "53 σ, 61 π, 30 δ, 8 φ", "spin": 4, "S²": 6.01, "highest_filled_level_eV": -4.16, "dipole_D": -1.2, "next_configuration_eV": 0.32, "starts_tried": 23}, {"distance_Å": 1.4, "screening": 0.000773, "electrons": "53 σ, 61 π, 30 δ, 8 φ", "spin": 4, "S²": 6.01, "highest_filled_level_eV": -3.86, "dipole_D": -1.66, "next_configuration_eV": 0.63, "starts_tried": 22}, {"distance_Å": 1.5, "screening": 0.000512, "electrons": "53 σ, 61 π, 30 δ, 8 φ", "spin": 4, "S²": 6.01, "highest_filled_level_eV": -3.6, "dipole_D": -2.11, "next_configuration_eV": 0.39, "starts_tried": 22}, {"distance_Å": 1.6, "screening": 0.00033, "electrons": "53 σ, 61 π, 30 δ, 8 φ", "spin": 4, "S²": 6.01, "highest_filled_level_eV": -3.37, "dipole_D": -2.43, "spin_in_other_methods": {"LDA": 2, "ωB97M-V": 2}, "next_configuration_eV": 0.17, "starts_tried": 22}, {"distance_Å": 1.8, "screening": 0.000108, "electrons": "53 σ, 61 π, 30 δ, 8 φ", "spin": 4, "S²": 6.02, "highest_filled_level_eV": -3.3, "dipole_D": -1.57, "spin_in_other_methods": {"LDA": 2, "PBE0": 2, "ωB97M-V": 2}, "next_configuration_eV": 0.08, "starts_tried": 22}, {"distance_Å": 2.0, "screening": -5.56e-06, "electrons": "53 σ, 61 π, 30 δ, 8 φ", "spin": 4, "S²": 6.02, "highest_filled_level_eV": -3.55, "dipole_D": -1.06, "spin_in_other_methods": {"LDA": 2, "ωB97M-V": 2}, "next_configuration_eV": 0.16, "starts_tried": 21}, {"distance_Å": 2.2, "screening": -6.16e-05, "electrons": "53 σ, 61 π, 30 δ, 8 φ", "spin": 4, "S²": 6.01, "highest_filled_level_eV": -3.81, "dipole_D": -1.15, "spin_in_other_methods": {"ωB97M-V": 2}, "next_configuration_eV": 0.07, "starts_tried": 21}]}, "convergence_with_the_basis": [{"distance_Å": 0.6, "r²SCAN_eV": {"double_zeta": 2738.3, "triple_zeta": 2708.2, "quadruple_zeta": 2701.8}, "triple_over_quadruple_in_%": 0.2}, {"distance_Å": 1.0, "r²SCAN_eV": {"double_zeta": 311.0, "triple_zeta": 304.0, "quadruple_zeta": 300.7}, "triple_over_quadruple_in_%": 1.1}, {"distance_Å": 1.5, "r²SCAN_eV": {"double_zeta": 29.19, "triple_zeta": 28.35, "quadruple_zeta": 27.96}, "triple_over_quadruple_in_%": 1.4}, {"distance_Å": 1.8, "r²SCAN_eV": {"double_zeta": 5.277, "triple_zeta": 4.981, "quadruple_zeta": 4.877}, "triple_over_quadruple_in_%": 2.1}], "against_VASP": {"about": "How close VASP's PAW files can come. These are other runs than those above: r²SCAN without spin and with Fermi smearing of 0.3 eV, for the pair and its atoms, so that both codes treat spin and occupations alike. The values are free energies. VASP had its PBE-made files, a cubic box of 11 Å and the stated cutoff. Its error is against PySCF with all electrons, and includes those of its frozen cores, its overlapping spheres, its cutoff and its box, and that of PySCF's basis. The box's reached 3.5% in tests with Cs, at 3 eV. VASP's error is given as a percentage only where the all-electron repulsion is over 3 eV. A null is a run that didn't converge or finish, as VASP's may not where its spheres overlap far.", "values": [{"distance_Å": 1.2, "all_electrons_eV": 116.5, "VASP_eV": {"Ta and Au at 400 eV": 38.44, "Ta_pv and Au at 400 eV": 82.39, "Ta_sv_GW and Au_sv_GW at 900 eV": 125.9}, "error_in_%": {"Ta and Au at 400 eV": -67.0, "Ta_pv and Au at 400 eV": -29.3, "Ta_sv_GW and Au_sv_GW at 900 eV": 8.0}}, {"distance_Å": 1.3, "all_electrons_eV": 72.87, "VASP_eV": {"Ta and Au at 400 eV": 26.93, "Ta_pv and Au at 400 eV": 57.02, "Ta_sv_GW and Au_sv_GW at 900 eV": 78.72}, "error_in_%": {"Ta and Au at 400 eV": -63.0, "Ta_pv and Au at 400 eV": -21.8, "Ta_sv_GW and Au_sv_GW at 900 eV": 8.0}}, {"distance_Å": 1.4, "all_electrons_eV": 45.33, "VASP_eV": {"Ta and Au at 400 eV": 19.25, "Ta_pv and Au at 400 eV": 38.77, "Ta_sv_GW and Au_sv_GW at 900 eV": 48.42}, "error_in_%": {"Ta and Au at 400 eV": -57.5, "Ta_pv and Au at 400 eV": -14.5, "Ta_sv_GW and Au_sv_GW at 900 eV": 6.8}}, {"distance_Å": 1.5, "all_electrons_eV": 27.74, "VASP_eV": {"Ta and Au at 400 eV": 13.28, "Ta_pv and Au at 400 eV": 25.27, "Ta_sv_GW and Au_sv_GW at 900 eV": 29.22}, "error_in_%": {"Ta and Au at 400 eV": -52.1, "Ta_pv and Au at 400 eV": -8.9, "Ta_sv_GW and Au_sv_GW at 900 eV": 5.3}}, {"distance_Å": 1.6, "all_electrons_eV": 16.42, "VASP_eV": {"Ta and Au at 400 eV": 8.516, "Ta_pv and Au at 400 eV": 15.64, "Ta_sv_GW and Au_sv_GW at 900 eV": 17.11}, "error_in_%": {"Ta and Au at 400 eV": -48.1, "Ta_pv and Au at 400 eV": -4.7, "Ta_sv_GW and Au_sv_GW at 900 eV": 4.2}}, {"distance_Å": 1.8, "all_electrons_eV": 4.307, "VASP_eV": {"Ta and Au at 400 eV": 2.043, "Ta_pv and Au at 400 eV": 4.353, "Ta_sv_GW and Au_sv_GW at 900 eV": 4.473}, "error_in_%": {"Ta and Au at 400 eV": -52.6, "Ta_pv and Au at 400 eV": 1.1, "Ta_sv_GW and Au_sv_GW at 900 eV": 3.8}}, {"distance_Å": 2.0, "all_electrons_eV": -0.772, "VASP_eV": {"Ta and Au at 400 eV": -1.37, "Ta_pv and Au at 400 eV": -0.689, "Ta_sv_GW and Au_sv_GW at 900 eV": -0.722}}, {"distance_Å": 2.2, "all_electrons_eV": -2.72, "VASP_eV": {"Ta and Au at 400 eV": -2.843, "Ta_pv and Au at 400 eV": -2.669, "Ta_sv_GW and Au_sv_GW at 900 eV": -2.686}}, {"distance_Å": 2.4, "all_electrons_eV": -3.236, "VASP_eV": {"Ta and Au at 400 eV": -3.238, "Ta_pv and Au at 400 eV": -3.202, "Ta_sv_GW and Au_sv_GW at 900 eV": -3.197}}]}, "notes_on_the_results": {"doubts": ["It has no MP2 or CCSD(T), since these atoms' levels have no common gap under which to freeze their cores and leave few enough electrons."]}, "run_times": ["a free atom's levels in PySCF, in r²SCAN and then Hartree–Fock, to choose its frozen core, 2 runs (1 atoms): 28 to 37 s each on 16 vCPUs (AMD EPYC).", "all-electron runs of a free atom in PySCF: a search of its configurations in r²SCAN, and then LDA, PBE0, ωB97M-V, Hartree–Fock, 2 runs (1 atoms): 51 to 311 s each on 16 vCPUs (AMD EPYC).", "all-electron runs of the pair at each distance in PySCF: a search of its configurations in r²SCAN, and then LDA, PBE0, ωB97M-V, Hartree–Fock (2 atoms): 22,496 s on 32 vCPUs (Intel Xeon).", "a search of the pair's configurations, in all-electron Hartree–Fock in PySCF (2 atoms): 8,700 s on 32 vCPUs (Intel Xeon).", "all-electron runs of a free atom in PySCF, from each high-spin filling of its s and d orbitals: r²SCAN, LDA, PBE0, ωB97M-V, Hartree–Fock, 2 runs (1 atoms): 73 to 191 s each on 16 vCPUs (AMD EPYC).", "all-electron r²SCAN single points without spin in PySCF, of the pair and its atoms (2 atoms): 652 s on 16 vCPUs (AMD EPYC)."]}